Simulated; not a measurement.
{"formula": "HfAu4Zn", "space_group": "C2/m", "property": "surface energy and work function", "of": {"face": "(1 0 0)", "termination": "Au, with Au at 0.15 Å and HfZn at 1.49 Å beneath it as cut"}, "method": {"name": "r²SCAN on a slab", "program": "dft", "known_error": "In our r²SCAN tests, work functions were 0.2 eV too low on average and up to 0.7 (37 faces of 16 crystals), and five elements' mean surface energies within 21% of measurement; compounds' are untested."}, "notes": ["The surface stress is rough: in our test on one face of a metal, it went from 0.8 to 1.9 N/m with the mesh and the thickness.", "The cut breaks 33.6 Au–Au (2.90 to 2.91 Å), 8.4 Au–Zn (3.06 Å) and 8.4 Hf–Au (2.92 Å) bonds per nm², for the two new faces together.", "The slab is bare and stoichiometric. A learned potential (PET-OMat) chose its cut and starting positions, from which r²SCAN relaxed it. A reconstruction may have been missed, and no other thickness was tried.", "The values leave out spin–orbit coupling."], "structure": {"cell": {"a": 9.343, "b": 3.536, "c": 6.725, "beta": 109.4}, "sites": [["Hf", "2a", 0, 0, 0], ["Au", "4i", 0.3308, 0, 0.1723], ["Au", "4i", 0.3474, 0, 0.6603], ["Zn", "2c", 0, 0, 0.5]], "relaxed_in": "r²SCAN", "starting_structure": "a calculated one from the Alexandria database", "slab": {"atoms": 24, "thickness_A": 17.6, "surface_cell": {"a": 3.54, "b": 6.72, "gamma": 90.0}}}, "values": {"surface_energy_J_per_m2": 1.43, "work_function_eV": 4.96, "tensile_surface_stress_averaged_over_directions_N_per_m": 2.3, "outer_atoms_move_out_from_slab_middle_A": {"Au": -0.05}}, "ground_state": {"method": "r²SCAN", "program": "dft", "energy_above_hull_meV_per_atom": 11, "magnetic_order": "none"}, "run_times": {"this_property": ["The learned potential PET-OMat, first guess at the structure, which DFT may not use (6 atoms): 10 s on 4 vCPUs (AMD EPYC).", "The learned potential PET-OMat, screening and relaxations of candidate slabs, 3 runs (at most 112 atoms): from 42 s (1 face) to 3.2 min (15 faces) on 16 vCPUs (AMD EPYC), summing to 4.7 min.", "r²SCAN relaxation in a fixed cell, 4 runs (cell with vacuum): from 22 s (12 atoms, 121 k-points, 4 steps) to 3.7 min (48 atoms, 36 k-points, 7 steps) on 16 vCPUs, summing to 7.9 min.", "r²SCAN single point, 8 runs: from 13 s (6 atoms, 2,816 k-points) to 3.5 min (48 atoms, 64 k-points, cell with vacuum) on 16 vCPUs, summing to 9.1 min.", "Together these used 5.8 vCPU-hours.", "These runs were for 4 cuts of its faces together."]}}